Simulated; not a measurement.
{"material": "amorphous Sb₁₁Te₈₉", "nominal_atomic_percent": {"Sb": 11.0, "Te": 89.0}, "how_its_cells_were_made": "A learned potential (a NEP) cooled 6 melts of about 100 atoms (starting temperature 1200 K) at 0.7 to 6.3 K/ps, under 0.3 GPa, and another, PET-MAD, annealed them. VASP, in r²SCAN+rVV10 without spin, then relaxed each glass's atoms and volume at 0 K. The melts were cooled under a load, which was chosen to bring six trial glasses near their measured densities. So fast a quench leaves more disorder than a real glass has, and the composition may really crystallise or unmix.", "remarks": ["Some of these results are doubtful; see the notes after them."], "cell": "Number 1 of 5. One cell's values scatter about the glass's.", "atoms_in_the_cell": {"Sb": 12, "Te": 92}, "structure": {"method": "A learned potential's quench, last relaxed in r²SCAN+rVV10 by our DFT code.", "cubic_cell_side_angstrom": 15.494, "positions_angstrom": {"Sb": [[10.4, 10.57, 9.45], [0.33, 4.1, 10.7], [12.52, 5.55, 5.21], [4.82, 3.23, 5.39], [11.76, 8.93, 2.22], [8.75, 1.92, 6.31], [11.56, 3.39, 12.41], [15.06, 9.82, 15.24], [10.13, 11.07, 5.24], [15.48, 6.96, 2.71], [11.5, 12.17, 14.62], [7.46, 9.65, 13.28]], "Te": [[6.18, 11.06, 15.37], [4.77, 4.74, 11.33], [9.98, 13.61, 1.08], [7.09, 4.94, 9.79], [1.48, 11.63, 8.24], [2.15, 2.35, 2.42], [7.06, 14.25, 10.76], [6.31, 1.58, 13.31], [12.94, 7.05, 10.33], [1.02, 7.4, 13.46], [2.2, 6.4, 0.39], [1.81, 11.61, 14.42], [13.67, 1.52, 8.44], [1.07, 9.87, 2.52], [10.11, 6.64, 3.18], [14.85, 4.05, 3.01], [8.9, 1.12, 13.91], [15.26, 8.6, 10.74], [14.29, 4.57, 7.38], [12.25, 13.22, 7.69], [7.69, 3.94, 1.26], [1.94, 10.96, 11.73], [3.84, 4.72, 2.98], [9.85, 13.88, 4.5], [0.96, 1.41, 14.03], [13.96, 11.32, 8.99], [13.4, 11.73, 1.23], [8.17, 10.57, 3.26], [12.72, 15.28, 2.14], [5.65, 7.49, 14.61], [7.38, 7.15, 1.29], [6.93, 5.19, 5.45], [1.8, 5.97, 5.06], [4.81, 12.7, 11.56], [3.35, 8.76, 1.32], [0.43, 0.08, 7.65], [11.87, 14.19, 10.43], [10.73, 6.44, 7.29], [13.33, 7.26, 0.6], [3.37, 8.5, 12.23], [7.12, 7.5, 8.82], [13.04, 0.78, 4.8], [5.67, 0.72, 7.26], [8.94, 12.24, 12.53], [0.23, 13.56, 10.94], [8.43, 1.17, 1.34], [3.6, 8.31, 5.76], [11.01, 2.7, 4.78], [14.97, 13.7, 13.64], [11.49, 8.43, 13.05], [12.4, 9.1, 7.99], [13.42, 10.46, 12.76], [1.85, 7.17, 9.33], [3.44, 14.83, 6.22], [10.12, 4.9, 0.22], [11.61, 2.14, 1.01], [8.38, 10.87, 7.5], [1.2, 10.43, 5.63], [9.15, 7.93, 5.45], [5.83, 10.23, 10.89], [3.72, 4.81, 7.65], [5.3, 10.69, 5.78], [13.66, 5.3, 12.53], [14.07, 3.4, 0.45], [13.64, 8.2, 4.63], [1.71, 1.67, 5.3], [4.29, 12.33, 7.75], [3.09, 15.29, 13.18], [2.5, 15.3, 10.5], [4.52, 1.09, 1.61], [6.97, 13.17, 3.65], [9.91, 0.6, 10.24], [5.92, 4.39, 13.86], [5.73, 1.16, 10.1], [7.71, 13.36, 14.76], [5.68, 7.1, 3.79], [9.57, 14.84, 7.13], [2.45, 2.73, 8.89], [0.7, 14.55, 1.7], [9.16, 8.28, 10.69], [9.6, 5.38, 13.03], [7.1, 1.09, 4.16], [10.02, 9.3, 15.3], [1.84, 3.88, 13.13], [14.36, 11.92, 4.94], [10.92, 3.21, 9.66], [4.26, 12.04, 3.45], [14.54, 1.6, 11.15], [0.28, 14.37, 4.67], [0.08, 7.15, 7.12], [12.35, 14.81, 13.64], [3.35, 14.04, 1.14]]}}, "density": {"method": "The volume that VASP's r²SCAN+rVV10 gave after the learned potential's quench.", "known_error": "It was about 4% under the measured density in 32 chalcogenide glasses and films.", "g_per_cm3": 5.89}, "thermal_conductivity": {"method": "Calculated by the harmonic theory of Allen and Feldman, in r²SCAN+rVV10 without spin, by our plane-wave PAW DFT code. That relaxed the cell's atoms again at its volume, to 0.003 eV/Å, and found its force constants by perturbation theory, at 300 eV and Γ. They were interpolated to 4×4×4 wavevectors. The long-ranged forces of the Born charges are left out in this cell, where the filled and empty levels at that k-point, which may be a defect's, lie within 0.5 eV, and the levels there are smeared by 0.05 eV. A mode's diffusivity sums its couplings to the others by the heat flux, and we gave that sum's delta function a Gaussian's standard deviation of 0.25 meV, which is four spacings of the lower half of the modes. The modes have Bose–Einstein statistics, and the structure is frozen at every temperature. Anharmonicity, the long free paths of sound waves, any electrons' heat and a film's interfaces are left out.", "known_error": "It usually reads low, and it failed its check on changes. For about 35 chalcogenide glasses and films at room temperature, it gave a median of about 0.75 of the measured value, and 0.6 to 1.15 for eight in ten. Most bulk selenides read about 0.7, as did Ge₂Sb₂Te₅, the best-measured film, while one laboratory's films and two Te-rich glasses mostly read high. It followed the changes among bulk Ge–Ga–Se glasses, but among like tellurides it did worse than assuming none. Other temperatures are unchecked, and many such glasses soften or crystallise below 600 K.", "cautions": ["Some of these results are doubtful; see the notes after them."], "at_300_k_w_per_m_k": 0.155, "along_x_y_and_z_at_300_k_w_per_m_k": [0.153, 0.151, 0.162], "by_temperature_w_per_m_k": {"100 K": 0.146, "150 K": 0.152, "200 K": 0.154, "250 K": 0.155, "300 K": 0.155, "400 K": 0.156, "500 K": 0.156, "600 K": 0.156}, "notes_on_the_results": {"cautions": ["In this cell, some interpolated modes away from Γ are imaginary, and are left out."]}}, "notes_on_the_results": {"remarks": ["4 of the 6 melts showed Bragg peaks at first, and ended amorphous only when cooled again, faster.", "1 of the 6 melts ended with crystallites or stacked layers, and is left out."]}, "run_times": ["r²SCAN+rVV10 relaxation, perturbation theory and Allen–Feldman sums in our DFT code (104 atoms): 3,764 s on 16 vCPUs (AMD EPYC)."]}